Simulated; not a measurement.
{"formula": "CaAl2TiO6", "space_group": "C2/c", "property": "band gap under pressure", "method": {"name": "r²SCAN, from cells of slightly less and more volume with the shape and atoms relaxed, at 0 K", "program": "dft", "known_error": "In our tests of r²SCAN on nine mostly stiff crystals without moments, the gap's dE/d ln V was on average 1.0 eV from the measured one and its dE/dP 7 meV per GPa, though a soft crystal's error per GPa can be many times that."}, "notes": ["The remaining notes are on the crystal's structure and ground state.", "In a wide-gap oxide of Ti, V, Nb, Ta, Mo or W, the gap in r²SCAN is typically 0 to 15% below the measured edge of absorption, by our tests."], "caution": "Some of these results are doubtful; see the notes after them.", "values": {"gap_slope_with_pressure_meV_per_GPa": 19.3, "gap_slope_with_log_volume_eV": -2.07, "least_direct_gap_slope_with_log_volume_eV": -2.38, "hydrostatic_bulk_modulus_GPa": 107}, "structure": {"cell": {"a": 8.692, "b": 10.685, "c": 5.974, "beta": 115.89}, "sites": [["Ca", "4e", 0, 0.1068, 0.25], ["Al", "8f", 0.1294, 0.4266, 0.1718], ["Ti", "4e", 0, 0.8047, 0.25], ["O", "8f", 0.099, 0.267, 0.0576], ["O", "8f", 0.1193, 0.45, 0.4632], ["O", "8f", 0.1326, 0.0817, 0.6887]], "relaxed_in": "r²SCAN", "starting_structure": "a calculated one from the Alexandria database"}, "ground_state": {"method": "r²SCAN", "program": "dft", "energy_above_hull_meV_per_atom": 93, "band_gap_eV": 4.29, "magnetic_order": "none"}, "notes_on_the_results": {"notes": ["With 2% less and more volume (steps of 0.02 in ln V), and the shape and atoms relaxed, the pressure changes by +2.21 and −2.08 GPa, which is a bulk modulus of 107 GPa. Each 1% of volume changes a by 0.34%, b by 0.39% and c by 0.18%, and the angles too.", "The r²SCAN gap changes by +41 meV when squeezed and by −41 meV when stretched, so dE/d ln V is −2.07 eV and dE/dP is 19.3 meV per GPa.", "The least direct gap changes by +48 meV when squeezed and by −47 meV when stretched, so its dE/d ln V is −2.38 eV and its dE/dP is 22.2 meV per GPa.", "Its elastic constants didn't settle whether the structure is mechanically stable, and these results are for it with its symmetry kept."]}, "run_times": {"this_property": ["r²SCAN relaxation in a fixed cell, 7 runs (20 atoms, 175 k-points): from 17 s (3 steps) to 29 s (6 steps) on 16 vCPUs (AMD EPYC), summing to 2.5 min.", "r²SCAN single point with band energies, 3 runs (20 atoms, 36 k-points, bands at 48 k-points): 9 to 10 s each on 16 vCPUs (AMD EPYC), summing to 28 s.", "Together these used 48 vCPU-minutes."]}}